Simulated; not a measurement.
{"formula": "La2Fe2O3S2", "space_group": "I4/mmm", "property": "orbital make-up of the electronic states", "method": {"name": "r²SCAN, with Löwdin's projections of the states", "program": "our DFT code", "known_error": "In our tests on 61 crystals, our DFT code and VASP agreed within 0.05 eV on a centre and 1 point on a share nine times in ten, but another choice of orbitals often changes a share by 10 to 60% of itself, and typically moves a centre by 0.1 eV, or by 0.3 for an early metal's d and 0.7 for a metal's p."}, "notes": ["Our DFT code projects the states on free atoms' orbitals, made orthogonal by Löwdin's method, and our own script averages over energy, so counts and shares are approximate.", "A shell's centre is the mean energy of the middle 80% of its filled states, over all its element's atoms, and its marks are the means around their 10% and 90% points. Its count includes its share of the bonds, so a formally empty shell has one too.", "What a shell has below the lowest energy that is counted, as in the 2s bands of N, O and F, is left out, so its count can be short.", "Energies are from the valence-band top, and states are counted down to −12 eV. A shell may have gaps between its marks, so its centre is a mean and needn't be a level. Weight in a distant band can pull a mark far out, and the centre too.", "The shares of the highest filled and the lowest empty state are means over any states that are degenerate with them. Those within 0.3 eV can differ, since a flatter band nearby can outweigh that state.", "The rest of the states lies in shells that aren't named, such as most elements' outer s, or in no orbital, as between the atoms. Most metals' empty p shells aren't projected on, so their neighbours' counts and shares take in part of that weight.", "The d shell of La is wide enough to take in part of the neighbours' states, so its weight in the filled states can be too high.", "The f shell of La is empty in the free atom, so its count is mixed in from other states, and its weight in the filled states depends much on the projection.", "The remaining notes are on the crystal's structure and ground state.", "r²SCAN can choose the wrong magnetic order, or give one to a crystal that really has none.", "r²SCAN puts the magnetic metals Cr, Fe and Co too low in energy beside many of their compounds, so this crystal's energy above the hull may be too high."], "caution": "The crystal's structure or ground state is in some doubt; see the notes after the results.", "structure": {"cell": {"a": 4.027, "c": 18.016}, "sites": [["La", "4e", 0, 0, 0.1809], ["Fe", "4c", 0, 0.5, 0], ["O", "2a", 0, 0, 0], ["O", "4d", 0, 0.5, 0.25], ["S", "4e", 0, 0, 0.408]], "relaxed_in": "r²SCAN", "starting_structure": "a calculated one from the Open Quantum Materials Database"}, "values": {"filled_shells": {"La 5d": {"electrons_per_atom": 1.2, "centre_eV": -3.85, "lower_mark_eV": -4.9, "upper_mark_eV": -2.5}, "La 4f": {"electrons_per_atom": 0.2, "centre_eV": -2.94, "lower_mark_eV": -4.0, "upper_mark_eV": -1.6}, "Fe 3d": {"electrons_per_atom": 6.3, "centre_eV": -3.08, "lower_mark_eV": -5.7, "upper_mark_eV": -0.5}, "O 2p": {"electrons_per_atom": 4.8, "centre_eV": -3.91, "lower_mark_eV": -6.6, "upper_mark_eV": -2.3}, "S 3p": {"electrons_per_atom": 4.9, "centre_eV": -3.26, "lower_mark_eV": -5.2, "upper_mark_eV": -1.2}}, "shares_within_0.3_eV_of_the_valence_band_top_percent": {"Fe 3d": 88, "S 3p": 6, "O 2p": 1, "La 5d": 1, "the rest": 3}, "shares_within_0.3_eV_of_the_conduction_band_bottom_percent": {"Fe 3d": 87, "O 2p": 8, "S 3p": 2, "the rest": 3}, "shares_of_the_highest_filled_state_percent": {"Fe 3d": 95, "S 3p": 2, "the rest": 2}, "shares_of_the_lowest_empty_state_percent": {"Fe 3d": 83, "O 2p": 9, "S 3p": 4, "the rest": 4}}, "ground_state": {"method": "r²SCAN", "program": "our DFT code", "energy_above_hull_meV_per_atom": 30, "magnetic_order": "antiferromagnetic"}, "notes_on_the_results": {"notes": ["The remaining notes are on the crystal's structure and ground state.", "Without a U, the gap in r²SCAN of a compound with moments on an open d shell can be several times too narrow."]}, "run_times": {"this_property": ["Our DFT code, r²SCAN single point with density of states (36 atoms, 4×4×4 k-mesh, 294-point k-mesh for the density of states, spin-polarised): 2.8 min on 16 vCPUs (AMD EPYC)."]}}